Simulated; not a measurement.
{"formula": "MnSn(PO4)2", "space_group": "P2_1/m", "property": "relaxed structure and formation energy", "method": {"name": "r²SCAN+U (U = 1.7 eV on Mn)", "program": "dft", "known_error": "On oxides and halides with a U in our tests, it missed measured formation enthalpies by 0.03 eV per atom and volumes by 1% on average. Its competing phases and elements may have used any of our builds. Put on one zero, their energies agreed within 0.13 meV per atom in nine of ten, but about one magnetic run in fifty ended in another state."}, "notes": ["A learned potential took the relaxation's first steps, and DFT finished it. No distortion of lower symmetry was looked for, except any that an order of spins or orbitals brings, so the crystal may be unstable against one.", "The values with spin–orbit coupling rest on a further run, with no atom moved and the spins started along c. All the others leave it out.", "The hull is built from a list of measured and predicted phases of these elements, in the same method. Most of those were relaxed by a learned potential and then loosely by DFT, which in a few left the potential's cell as it was.", "The energies of the metals with a U, and of O₂, F₂ and Cl₂, each have a shift that is fitted to measured formation enthalpies.", "A label such as P1 counts that element's sites, in the structure's order.", "The formation energy is relative to Mn's fitted energy, grey Sn, black P (measured enthalpies usually start from red P or else from white P, which lies higher) and O₂'s fitted energy.", "Our list of phases has no other structure of this formula, so none was compared.", "Its gap is called direct or indirect in the zone of the magnetic cell, which is twice as large as the crystal's primitive cell and folds its bands.", "In our tests on oxides of divalent Mn or Ni, the gap in r²SCAN with a U was mostly too narrow, by up to 1.8 eV.", "r²SCAN+U can choose the wrong magnetic order, or give one to a crystal that really has none."], "structure": {"cell": {"a": 4.952, "b": 5.975, "c": 10.026, "beta": 90.64}, "sites": [["Mn", "2e", 0.0724, 0.25, 0.2234], ["Sn", "2e", 0.435, 0.25, 0.7189], ["P", "2e", 0.6069, 0.25, 0.4129], ["P", "2e", 0.8677, 0.25, 0.9042], ["O", "2e", 0.1675, 0.25, 0.8667], ["O", "2e", 0.307, 0.25, 0.395], ["O", "2e", 0.6865, 0.25, 0.5621], ["O", "2e", 0.8407, 0.25, 0.0521], ["O", "4f", 0.2864, 0.5523, 0.1676], ["O", "4f", 0.253, 0.5459, 0.6569]], "relaxed_in": "r²SCAN+U (U = 1.7 eV on Mn)", "before_relaxation": {"source": "a calculated one from the Materials Project", "space_group": "P2_1/m", "cell": {"a": 5.041, "b": 6.11, "c": 10.251, "beta": 90.71}, "sites": [["Mn", "2e", 0.0506, 0.25, 0.2241], ["Sn", "2e", 0.4555, 0.25, 0.718], ["P", "2e", 0.5863, 0.25, 0.4075], ["P", "2e", 0.892, 0.25, 0.8983], ["O", "2e", 0.1917, 0.25, 0.8657], ["O", "2e", 0.2892, 0.25, 0.3928], ["O", "2e", 0.6769, 0.25, 0.5533], ["O", "2e", 0.8579, 0.25, 0.0435], ["O", "4f", 0.2585, 0.5549, 0.1742], ["O", "4f", 0.2747, 0.5499, 0.663]]}}, "values": {"formation_energy_eV_per_atom": -2.316, "energy_above_hull_meV_per_atom": 32, "band_gap_eV": 2.03, "gap_is_direct": false, "least_direct_gap_eV": 2.04, "density_g_per_cm3": 4.07, "volume_Å3_per_atom": 12.36, "magnetic_order": "antiferromagnetic", "kind_of_order_is_decided_in_this_method": true, "net_moment_μB_per_formula_unit": 0.0, "formation_energy_with_spin_orbit_eV_per_atom": -2.314, "band_gap_with_spin_orbit_eV": 2.03, "dimensions_of_bonding": 3, "is_polar": false, "nearest_neighbours_Å": {"P–O": 1.49, "Sn–O": 2.0, "Mn–O": 2.06}, "neighbours": {"Mn": "6 O (2 at 2.06, 2 at 2.17 and 2 at 2.36 Å) [MnO₆ octahedron, uneven bonds, angles 62 to 113°]", "Sn": "6 O at 2.00 to 2.13 Å [SnO₆ octahedron, angles 67 to 117°]", "P1 and P2": "4 O at 1.49 to 1.58 Å", "O1 and O3": "1 P at 1.54 Å and 1 Sn at 2.00 to 2.02 Å (P–O–Sn 127 to 146°)", "O2 and O4": "1 P at 1.49 Å and 1 Mn at 2.06 Å (P–O–Mn 130 to 141°)", "O5 and O6": "1 P at 1.57 to 1.58 Å, 1 Sn at 2.08 to 2.13 Å and 1 Mn at 2.17 to 2.36 Å"}, "shortest_distances_of_other_pairs_Å": {"Mn–Sn": 3.9}, "lowest_mixture_of_other_formulas": [{"formula": "Mn2P2O7", "space_group": "C2/m", "share_of_atoms": 0.458, "formation_energy_eV_per_atom": -2.459}, {"formula": "SnP2O7", "space_group": "P-1", "share_of_atoms": 0.417, "formation_energy_eV_per_atom": -2.341, "structure_is_from": "the Materials Project"}, {"formula": "SnO2", "space_group": "P4_2/mnm", "share_of_atoms": 0.125, "formation_energy_eV_per_atom": -1.968, "structure_is_from": "the Materials Project"}], "energy_above_that_mixture_meV_per_atom": 32}, "notes_on_the_results": {"notes": ["Through its 6 O, Mn shares an edge with 1 P, and corners with 4 Sn and 4 P. Through its 6 O, Sn shares an edge with 1 P, and corners with 4 Mn and 4 P. Through its 4 O, P1 shares an edge with 1 Mn, and corners with 1 Mn and 3 Sn. Through its 4 O, P2 shares an edge with 1 Sn, and corners with 3 Mn and 1 Sn.", "Occupations of the d shells' natural orbitals, out of 1 for each spin, with U = 1.7 eV on Mn: Mn, majority 1.00 × 3, 0.99, 0.98 and minority 0.09, 0.06, 0.03, 0.02 × 2."]}, "run_times": {"relaxation_and_ground_state": ["The learned potential PET-OMat, first guess at the structure, which DFT may not use (24 atoms): 14 s on 4 vCPUs (AMD EPYC).", "r²SCAN+U single point, 10 runs (spin-polarised): from 9 s (24 atoms, 36 k-points) to 16 s (48 atoms, 18 k-points, light settings) on 16 vCPUs, summing to 2.1 min.", "r²SCAN+U single point, 6 runs (24 atoms, spin-polarised): from 17 s (36 k-points, light settings) to 38 s (128 k-points) on 4 vCPUs (AMD EPYC), summing to 2.2 min.", "r²SCAN+U single point, 2 runs (spin-polarised): 3 s (24 atoms, 140 k-points) and 4 s (48 atoms, 64 k-points) on one H100 GPU.", "r²SCAN+U relaxation (24 atoms, 36 k-points, spin-polarised, 8 steps): 16 s on 16 vCPUs (AMD EPYC).", "r²SCAN+U single point with band energies (48 atoms, 64 k-points, bands at 87 k-points, spin-polarised): 2.3 min on 16 vCPUs (AMD EPYC).", "r²SCAN+U single point with band energies (48 atoms, 64 k-points, bands at 44 k-points, spin-polarised): 5 s on one H100 GPU.", "r²SCAN+U single point with band energies (48 atoms, 16 k-points, bands at 13 k-points, spin-polarised): 44 s on 4 vCPUs (AMD EPYC 9R45).", "r²SCAN+U+SOC single point with band energies (48 atoms, 16 k-points, bands at 13 k-points): 11 min on 16 vCPUs (Intel Xeon).", "Together these used 4.3 vCPU-hours and 12 s of an H100."]}}